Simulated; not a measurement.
{"formula": "LaPdSb", "space_group": "P6_3/mmc", "property": "orbital make-up of the electronic states", "method": {"name": "r²SCAN+rVV10, with Löwdin's projections of the states", "program": "our DFT code", "known_error": "In our tests on 61 crystals, our DFT code and VASP agreed within 0.05 eV on a centre and 1 point on a share nine times in ten, but another choice of orbitals often changes a share by 10 to 60% of itself, and typically moves a centre by 0.1 eV, or by 0.3 for an early metal's d and 0.7 for a metal's p."}, "notes": ["Our DFT code projects the states on free atoms' orbitals, made orthogonal by Löwdin's method, and our own script averages over energy, so counts and shares are approximate.", "A shell's centre is the mean energy of the middle 80% of its filled states, over all its element's atoms, and its marks are the means around their 10% and 90% points. Its count includes its share of the bonds, so a formally empty shell has one too.", "Energies are from the Fermi level, and states are counted down to −12 eV, or −17 for La 5d, Sb 5s and Sb 5p. A shell may have gaps between its marks, so its centre is a mean and needn't be a level. Weight in a distant band can pull a mark far out, and the centre too.", "Densities of states are of both spins, and are converged to about 5%, except beside narrow peaks and in dips. Those at the Fermi level are averaged over about 0.1 eV, so beside a steep edge they take in its tail.", "The rest of the states lies in shells that aren't named, such as most elements' outer s, or in no orbital, as between the atoms. Most metals' empty p shells aren't projected on, so their neighbours' counts and shares take in part of that weight.", "The d shell of La is wide enough to take in part of the neighbours' states, so its weight in the filled states and at the Fermi level can be too high.", "The f shell of La is empty in the free atom, so its count is mixed in from other states, and its weight in the filled states and at the Fermi level depends much on the projection.", "These states are calculated without spin–orbit coupling, which would split Sb 5p."], "caution": "Some of these results are doubtful; see the notes after them.", "structure": {"cell": {"a": 4.612, "c": 8.206}, "sites": [["La", "2a", 0, 0, 0], ["Pd", "2c", "1/3", "2/3", 0.25], ["Sb", "2d", "1/3", "2/3", 0.75]], "relaxed_in": "r²SCAN+rVV10", "starting_structure": "a calculated one from the Materials Project"}, "values": {"filled_shells": {"La 5d": {"electrons_per_atom": 2.0, "centre_eV": -3.03, "lower_mark_eV": null, "upper_mark_eV": -1.2}, "La 4f": {"electrons_per_atom": 0.2, "centre_eV": -2.18, "lower_mark_eV": -4.8, "upper_mark_eV": -0.8}, "Pd 4d": {"electrons_per_atom": 9.4, "centre_eV": -3.53, "lower_mark_eV": -4.8, "upper_mark_eV": -2.1}, "Sb 5s": {"electrons_per_atom": 1.5, "centre_eV": -10.14, "lower_mark_eV": -10.4, "upper_mark_eV": -7.2}, "Sb 5p": {"electrons_per_atom": 3.7, "centre_eV": -3.2, "lower_mark_eV": -5.1, "upper_mark_eV": -1.3}}, "states_at_the_fermi_level_per_eV_per_atom": 0.18, "mean_states_per_eV_per_atom_in_ranges_from_the_fermi_level": {"−1.5 to 0 eV": 0.4, "−0.3 to 0 eV": 0.047, "0 to 0.3 eV": 1.18, "0 to 1.5 eV": 0.85}, "shares_at_the_fermi_level_percent": {"La 5d": 69, "Pd 4d": 8, "Sb 5p": 7, "La 4f": 4, "the rest": 11}, "states_at_the_fermi_level_per_eV_per_atom_of_its_element": {"La 5d": 0.38, "La 4f": 0.021, "Pd 4d": 0.046, "Sb 5s": 0.002, "Sb 5p": 0.037}}, "ground_state": {"method": "r²SCAN+rVV10", "program": "our DFT code", "energy_above_hull_meV_per_atom": 0, "magnetic_order": "none"}, "notes_on_the_results": {"notes": ["Part of La 5d lies far down, among the s bands, which pull its lower mark down to −7.6 eV, so that isn't given as a value.", "Averaged over about 0.1 eV, the curve that gives the ranges' means has 0.556 at its own Fermi level, so the figures at the Fermi level depend much on how the states are smeared and sampled.", "Within 1.5 eV of the Fermi level the density of states, per eV and atom and averaged over about 0.1 eV, is highest (4.00) at the upper end of that range. Within 1.5 eV of the Fermi level it is lowest (0.041) at −0.20 eV."]}, "run_times": {"this_property": ["Our DFT code, r²SCAN+rVV10 single point with density of states (6 atoms, 405 k-points, 2,312-point k-mesh for the density of states): 19 s on 16 vCPUs (Intel Xeon)."]}}